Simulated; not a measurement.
{"formula": "Ta4AlC3", "space_group": "P6_3/mmc", "property": "relaxed structure and ground state", "method": {"name": "PBEsol", "program": "dft", "in_general": "The crystal is relaxed with density functional theory in a plane-wave PAW code, using PBEsol, a GGA functional, with spin. DFT starts from a learned potential's guess (PET-MAD or PET-OMat) where that lies near the starting structure, and from the starting structure too where the guess goes far. A few collinear magnetic orders are tried wherever a moment survives, and the relaxation keeps the starting symmetry unless such an order lowers it. All this is at 0 K, for perfectly ordered crystals, without zero-point energy, spin–orbit coupling, a Hubbard U or long-range dispersion forces.", "caveats": ["Two forms have this group. This is β, with some Ta in trigonal prisms of C, and α is calculated apart."]}, "values": {"volume_Å3_per_atom": 12.55, "density_g_per_cm3": 13.02, "formation_energy_eV_per_atom": -0.578, "band_gap_eV": 0.0, "magnetic_order": "none"}, "structure": {"cell": {"a": 3.077, "c": 24.485}, "sites": [["Ta", "4f", "1/3", "2/3", 0.0546], ["Ta", "4f", "1/3", "2/3", 0.659], ["Al", "2c", "1/3", "2/3", 0.25], ["C", "2a", 0, 0, 0], ["C", "4e", 0, 0, 0.1101]], "relaxed_in": "PBEsol", "starting_structure": "a calculated one from the Materials Project", "before_relaxation": {"space_group": "P6_3/mmc", "cell": {"a": 3.108, "c": 24.682}, "sites": [["Ta", "4f", "1/3", "2/3", 0.0546], ["Ta", "4f", "1/3", "2/3", 0.6592], ["Al", "2c", "1/3", "2/3", 0.25], ["C", "2a", 0, 0, 0], ["C", "4e", 0, 0, 0.1103]]}}, "notes_on_the_results": {"notes": ["Relaxed Ta₄AlC₃: space group P6_3/mmc, 16 atoms in the primitive cell, 12.55 Å³ per atom, 13.02 g/cm³", "Neighbours: Ta1 has 6 C (3 at 2.22 and 3 at 2.24 Å) and 12 Ta (6 at 3.08, 3 at 3.11 and 3 at 3.21 Å) [TaC₆ trigonal prism]. Ta2 has 3 C at 2.14 Å, 3 Al at 2.85 Å and 9 Ta (6 at 3.08 and 3 at 3.11 Å). Al has 6 Ta at 2.85 Å and 6 Al at 3.08 Å [anticuboctahedron]. C1 has 6 Ta at 2.22 Å. C2 has 6 Ta (3 at 2.14 and 3 at 2.24 Å).", "Formation energy: −0.578 eV per atom, from bcc Ta (space group Im-3m), fcc Al (space group Fm-3m) and graphite (space group P6_3/mmc).", "Magnetism: no moments. No lower state came from starting with parallel spins.", "Band gap (PBEsol): none, so it is a metal. Its electrons could fill whole bands, but these overlap the next by at least 1.57 eV. The density of states at the Fermi level, averaged over about 0.1 eV, is 0.26 per eV per atom."]}, "run_times": {"this_calculation": ["The learned potential PET-MAD, first guess at the structure, which DFT may not use (16 atoms): 8 s on 4 vCPUs (AMD EPYC).", "PBEsol single point, 5 runs (16 atoms): from 6 s (288 k-points, light settings) to 19 s (288 k-points, spin-polarised, light settings) on 4 vCPUs (AMD EPYC), summing to 54 s.", "PBEsol relaxation, 2 runs (16 atoms, 6 steps): 20 s (512 k-points) and 21 s (288 k-points) on 16 vCPUs.", "PBEsol single point with band energies (16 atoms, 338 k-points, bands at 116 k-points): 5 s on 16 vCPUs (AMD EPYC).", "Together these used 16 vCPU-minutes."]}}